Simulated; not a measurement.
{"formula": "ScHfCo2Al4", "space_group": "Amm2", "property": "core-level shift in X-ray photoemission", "of": {"line": "Sc 2p", "reference": "scandium, in space group 194"}, "method": {"name": "r²SCAN without spin–orbit coupling, with a core electron lifted to the Fermi level on one atom in a supercell of 48 atoms, and the valence electrons relaxed (ΔSCF). Our own script subtracts the reference crystal's result", "program": "VASP 6.6.1", "known_error": "In our tests on 43 lines of metals it missed the measured shifts by 0.3 eV on average, and Pd's and Pt's in intermetallics were about 0.6 too high."}, "notes": ["A positive shift is a higher binding energy than the reference's. The initial-state part is from the level's depth in the ground state, and the screening part is positive where the hole is screened less well than in the reference. Satellites, vibrations and surfaces are left out.", "The level's depth is from the crystal's own cell, and the screening part from two runs of the supercell with the same settings, with the hole and without. There the hole's atom is a species of its own, and the others may have softer PAW files.", "The reference was calculated at its measured structure.", "The remaining notes are on the crystal's structure and ground state.", "r²SCAN puts the magnetic metals Cr, Fe and Co too low in energy beside many of their compounds, so one that has been made can seem unstable, most of all where that element is among its competing phases."], "values": {"binding_energy_from_the_fermi_level_eV": 398.4, "binding_energy_shift_eV": 0.1, "initial_state_part_eV": -0.24, "screening_part_eV": 0.34, "counted_from": "the Fermi level", "reference_counted_from": "the Fermi level"}, "structure": {"cell": {"a": 6.703, "b": 3.953, "c": 9.336}, "sites": [["Sc", "2a", 0, 0, 0], ["Hf", "2b", 0.5, 0, 0.1324], ["Co", "2a", 0, 0, 0.276], ["Co", "2b", 0.5, 0, 0.8557], ["Al", "4c", 0.198, 0, 0.7156], ["Al", "4c", 0.3027, 0, 0.4176]], "relaxed_in": "r²SCAN", "starting_structure": "a calculated one from the Open Quantum Materials Database"}, "ground_state": {"method": "r²SCAN", "program": "our DFT code", "energy_above_hull_meV_per_atom": 33, "magnetic_order": "none"}, "run_times": {"this_property": ["VASP, r²SCAN ground state with its core levels, 2 runs: 26 s (2 atoms, 5,200 k-points) and 3.5 min (8 atoms, 800 k-points) on 16 vCPUs.", "VASP, r²SCAN ΔSCF core-level binding energy from a ground state and a core-hole run, 2 runs: 11 min (36 atoms, 48 k-points) and 16 min (48 atoms, 32 k-points) on 16 vCPUs (Intel Xeon).", "Together these used 8.2 vCPU-hours.", "Its runs, timed or not, include those on its reference."]}}